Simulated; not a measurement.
{"formula": "Hf2Mn3Si", "space_group": "P6_3/mmc", "property": "magnetic ordering temperature, exchange couplings and magnons", "method": {"name": "r²SCAN linear response, with a classical Monte Carlo", "program": "The DFT code and UppASD 6.0.2"}, "notes": ["The spins are turned slightly, with all the electrons free to relax, and the energy is mapped on E = −Σ J e·e over pairs of unit vectors, so a positive J favours parallel spins.", "The model leaves out anisotropy, which can hold a collinear order against a small gain.", "The Curie–Weiss temperature is much rougher than an ordering temperature, and can have the wrong sign where couplings compete.", "A coupling's neighbours are the number of such pairs that an atom of its first site has, on average.", "The values leave out spin–orbit coupling.", "The remaining notes are on the crystal's structure and ground state.", "r²SCAN can give a metal moments that are too large, or that the real one lacks, and can choose the wrong order."], "caution": "Some of these results are doubtful; see the notes after them.", "values": {"curie_temperature_K": null, "mean_field_temperature_K": null, "curie_weiss_temperature_K": -919, "model_keeps_the_order": false, "magnon_bandwidth_meV": null, "mean_spins_with_what_they_induce_μB": {"Mn": 1.8}, "chief_couplings": [{"pair": "Mn–Mn", "distance_Å": 2.46, "neighbours": 1.33, "spins": "opposed", "J_meV": -68.2}, {"pair": "Mn–Mn", "distance_Å": 2.46, "neighbours": 0.667, "spins": "parallel", "J_meV": 4.3}, {"pair": "Mn–Mn", "distance_Å": 2.57, "neighbours": 2, "spins": "67% opposed", "J_meV": -72.4}, {"pair": "Mn–Mn", "distance_Å": 4.37, "neighbours": 4, "spins": "67% opposed", "J_meV": -16.1}, {"pair": "Mn–Mn", "distance_Å": 4.37, "neighbours": 2.67, "spins": "opposed", "J_meV": -8.7}, {"pair": "Mn–Mn", "distance_Å": 4.37, "neighbours": 1.33, "spins": "parallel", "J_meV": 0.5}, {"pair": "Mn–Mn", "distance_Å": 5.03, "neighbours": 10, "spins": "parallel", "J_meV": {"from": -24.8, "to": 23.0}}, {"pair": "Mn–Mn", "distance_Å": 5.07, "neighbours": 2, "spins": "parallel", "J_meV": 16.7}, {"pair": "Mn–Mn", "distance_Å": 5.62, "neighbours": 2.67, "spins": "opposed", "J_meV": 7.6}, {"pair": "Mn–Mn", "distance_Å": 5.62, "neighbours": 5.33, "spins": "half opposed", "J_meV": 3.8}]}, "structure": {"cell": {"a": 5.034, "c": 8.23}, "sites": [["Hf", "4f", "1/3", "2/3", 0.0627], ["Mn", "6h", 0.8298, 0.6596, 0.25], ["Si", "2a", 0, 0, 0]], "relaxed_in": "r²SCAN", "starting_structure": "a calculated one, made by putting other elements into a structure from the Materials Project or the Crystallography Open Database and relaxing it with the learned potential PET-OMat"}, "ground_state": {"method": "r²SCAN", "program": "dft", "energy_above_hull_meV_per_atom": 49, "magnetic_order": "ferrimagnetic", "kind_of_order_is_decided_in_this_method": false}, "notes_on_the_results": {"notes": ["In this calculation it is a metal. The moment on Hf (0.39 μB) counts as induced, and not as a spin. Induced moments are by Hirshfeld's partitioning.", "All of one atom's couplings add up to: Mn +171 meV. In such a sum each counts as positive where it favours this order. The model fades them out between 12 and 24 Å, and each sum is of the faded ones, though the chief couplings are given whole. Pairs that the crystal's symmetry relates have different couplings in this order, which no Heisenberg model on a rigid lattice would give. One cause may be that the order strains the cell, so that the pairs' lengths differ from those listed by up to 0.07 Å. The couplings are therefore averaged, and then add up to: Mn +95.4 meV. In the model, parallel spins lie 167 meV per spin above this order, with the structure held.", "Cooled in UppASD, the model ends in a spiral or canted state, 51 meV per spin below this order. That gain is 51.5% of the cooled state's energy. In that state the Mn–Mn pairs at 2.57 Å that are parallel in this order have a mean cosine of −0.50, and the Mn–Mn pairs at 4.37 Å that are opposed in this order have a mean cosine of 0.00. That is for the averaged couplings. With those that were calculated, a small turn lowers this order's energy markedly, so a canted state or another order may lie lower.", "In a classical Monte Carlo (UppASD) the cooled state orders at 376 K, against 761 K in mean field. Since that state isn't the collinear order that was calculated, neither of its temperatures is given as a value. Couplings from small turns may not hold so far from the calculated order, so they suggest only that turning some spins would lower it. In a ferrimagnet the Curie–Weiss temperature describes only the susceptibility far above the transition, and says little about the transition itself.", "The response is on a k-mesh of 500 points, with a smearing of 0.1 eV.", "A metal's distant couplings converge slowly. In our test on 142 metals of up to 16 atoms, by the force theorem, a k-mesh 1.5 times as fine, with the couplings faded out by 36 Å, changed the mean-field temperature by a median 1%. It changed those stiffnesses and magnon speeds that we would give as values by a median 3%, and one in ten by over 14%, and it reversed the order's stability against small turns in 9 of the metals.", "The remaining notes are on the crystal's structure and ground state.", "The magnetic order is undecided, since the lowest states are too close to rank with confidence.", "In its magnetic order, a distortion strains the crystal by up to 1.5% and shifts atoms by up to 0.03 Å, which is averaged out in the structure that is given."]}, "run_times": {"this_property": ["r²SCAN single point (12 atoms, 96 k-points, spin-polarised, light settings): 25 s on 4 vCPUs (Intel Xeon).", "r²SCAN single point with exchange couplings (12 atoms, 500 k-points, spin-polarised): 7.9 min on 16 vCPUs (Intel Xeon).", "UppASD, classical Heisenberg Monte Carlo temperature scan with the model's ground state (6 spins and 5,732 couplings per cell, supercells of some thousands of spins): 11 min on 4 vCPUs (AMD EPYC).", "Together these used 2.9 vCPU-hours."]}}